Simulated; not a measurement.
{"formula": "LuAu2In", "space_group": "Fm-3m", "property": "relaxed structure and formation energy", "method": {"name": "r²SCAN", "program": "dft", "known_error": "On alloys and other crystals with few anions or none in our tests, it missed measured formation enthalpies by 0.05 eV per atom and volumes by 1.5% on average. Its competing phases and elements may have used one too. Put on one zero, their energies agreed within 0.13 meV per atom in nine of ten, but about one magnetic run in fifty ended in another state."}, "notes": ["A learned potential took the relaxation's first steps, and DFT finished it. No distortion of lower symmetry was looked for, except any that an order of spins or orbitals brings, so the crystal may be unstable against one.", "The values with spin–orbit coupling rest on a further run, with no atom moved. All the others leave it out.", "The hull is built from a list of measured and predicted phases of these elements, in the same method. Most of those were relaxed by a learned potential and then loosely by DFT, which in a few left the potential's cell as it was.", "In our tests the cohesive energies of 22 transition metals missed by 0.4 eV per atom on average, and a compound carries its elements' errors in proportion.", "The states at the Fermi level are averaged over about 0.1 eV.", "The formation energy is relative to hcp Lu (ferromagnetic in r²SCAN, unlike the real metal; the moments lower it by about 25 meV per atom), fcc Au and tetragonal In.", "Our list of phases has no other structure of this formula, so none was compared."], "structure": {"cell": {"a": 6.863}, "sites": [["Lu", "4a", 0, 0, 0], ["Au", "8c", 0.25, 0.25, 0.25], ["In", "4b", 0.5, 0.5, 0.5]], "relaxed_in": "r²SCAN", "before_relaxation": {"source": "a measured one from the Crystallography Open Database", "space_group": "Fm-3m", "cell": {"a": 6.822}, "sites": [["Lu", "4a", 0, 0, 0], ["Au", "8c", 0.25, 0.25, 0.25], ["In", "4b", 0.5, 0.5, 0.5]]}}, "values": {"formation_energy_eV_per_atom": -0.726, "energy_above_hull_meV_per_atom": 10, "cohesive_energy_eV_per_atom": 4.12, "band_gap_eV": 0.0, "states_at_fermi_level_per_eV_per_atom": 0.39, "unenhanced_sommerfeld_coefficient_mJ_per_K2_per_mol_of_atoms": 0.93, "density_g_per_cm3": 14.05, "volume_Å3_per_atom": 20.2, "magnetic_order": "none", "formation_energy_with_spin_orbit_eV_per_atom": -0.736, "band_gap_with_spin_orbit_eV": 0.0, "states_at_fermi_level_with_spin_orbit_per_eV_per_atom": 0.38, "dimensions_of_bonding": 3, "is_polar": false, "nearest_neighbours_Å": {"Au–In": 2.97, "Lu–Au": 2.97}, "neighbours": {"Lu": "8 Au at 2.97 Å and 6 In at 3.43 Å", "Au": "4 Lu at 2.97 Å, 4 In at 2.97 Å and 6 Au at 3.43 Å", "In": "8 Au at 2.97 Å and 6 Lu at 3.43 Å"}, "lowest_mixture_of_other_formulas": [{"formula": "LuAu2", "space_group": "I4/mmm", "share_of_atoms": 0.5, "formation_energy_eV_per_atom": -0.918, "structure_is_from": "the Materials Project"}, {"formula": "AuIn2", "space_group": "Fm-3m", "share_of_atoms": 0.25, "formation_energy_eV_per_atom": -0.312, "structure_is_from": "the Materials Project"}, {"formula": "LuAuIn", "space_group": "P-62m", "share_of_atoms": 0.25, "formation_energy_eV_per_atom": -0.797, "structure_is_from": "the Materials Project"}], "energy_above_that_mixture_meV_per_atom": 10}, "measured": ["Measured at an unlisted temperature: a = 6.822 Å (Besnus et al., Journal of the Less Common Metals, 1986; COD 1510424). The relaxed volume is 1.8% larger.", "The measured bulk modulus is 112.5 GPa, at room temperature, by x-ray diffraction under pressure, on a powder (Fuse et al., Journal of Applied Physics, 2006).", "Measured: volume 19.84 Å³/atom (diffraction)."], "notes_on_the_results": {"notes": ["The relaxed crystal is itself among the listed phases, one from the Materials Project, and the Materials Project or the COD lists a sample in its space group.", "No lower state came from starting with parallel or opposed spins."]}, "run_times": {"relaxation_and_ground_state": ["r²SCAN single point, 8 runs: from 5 s (4 atoms, 432 k-points, spin-polarised, light settings) to 21 s (8 atoms, 256 k-points, spin-polarised, light settings) on 4 vCPUs (AMD EPYC), summing to 75 s.", "r²SCAN relaxation, 2 runs (4 atoms, 4 steps): 9 s (8×8×8 k-mesh) and 16 s (14×14×14 k-mesh) on 4 vCPUs (AMD EPYC).", "r²SCAN single point with band energies (4 atoms, 8×8×8 k-mesh, bands at 108 k-points): 11 s on 4 vCPUs (AMD EPYC).", "r²SCAN single point with density of states (4 atoms, 12×12×12 k-mesh): 10 s on 4 vCPUs (AMD EPYC).", "r²SCAN+SOC single point with density of states (4 atoms, 12×12×12 k-mesh): 9 s on 16 vCPUs (AMD EPYC).", "Together these used 10 vCPU-minutes."]}}